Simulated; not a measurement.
{"material": "amorphous SiO₂/largely crystalline HfO₂ with an oxide layer of 75% Ga and 25% Eu", "family": "dipole layers between amorphous silica and largely crystalline hafnia", "design": {"dopant": "Eu", "codopant": "Ga", "share": 75}, "added_cations_1e14_per_cm2": {"Eu": 1.81, "Ga": 5.44}, "method": "Learned potentials made this structure. NEP89 quenched the two films, and PET-MAD relaxed them, and then, with every mass set to 25 u, melted the middle of the stack at 5000 K, held it at 3200 K for 4.5 ps, cooled it to 1400 K in 9 ps and then to 100 K, and relaxed it. r²SCAN in VASP at 420 eV (PAW, Γ point, dipole correction) then relaxed it for up to 12 steps, towards 0.12 eV/Å. Atoms tagged 0 stayed where the potentials put them, and those tagged 2 moved as one body. A threshold shift is the vacuum step of a blank, which is the same stack with a layer of HfO₂, less this stack's. The learned potential is poor for open 4f shells, so it melted Y in place of Eu, and only the DFT relaxation tells the two apart. There Eu is trivalent, with its 4f electrons held in the core, so their levels are left out of the gap. Our DFT code has no PAW file of Eu, Gd or Yb with 4f in the core, so VASP calculated these cells. The undoped ones are our DFT code's.", "check_against_measurements": "This method missed its check: for six elements, differences between mean shifts were 0.32 V off, where 0.25 was allowed and predicting no change gives 0.44. That supports a large change's direction, and not its size. The other quantities are unchecked. No measured shift was compared for Eu. No measured shift was compared for Ga.", "limits": "There is no silicon channel, gate metal or fixed charge, and the layer was put at the interface by hand. The potentials have no explicit long-range electrostatics. PET-MAD's energies favour large dipoles more than r²SCAN's do, so it probably exaggerates differences between layers. The slab's free faces can set its gap. The melt's height is fixed by an assumed volume for each oxide, which the added thickness mostly repeats.", "note": "This is one small glass. Its step scatters from glass to glass by 0.6 to 1.2 V, depending on the layer, so only the mean of many is a prediction. A state's shares are of its weight inside VASP's PAW spheres, and another division would give other shares.", "zero_of_the_shifts": "The blank only adds HfO₂ to HfO₂, which should shift nothing, yet its vacuum step lies 0.26 ± 0.05 V from that of the stack with no layer, for an unknown cause. So the zero of these shifts is unsure by about that much, and those from the blank were mostly more negative than the measured ones. This layer's mean shift is negative from the blank and positive from the stack with no layer, so the calculation doesn't show which way it moves a threshold.", "threshold_shift_of_all_cells_V": {"mean": -0.096, "standard_error": 0.076, "cells": 128, "mean_from_the_stack_with_no_layer": 0.169}, "r2SCAN": {"vacuum_step_hafnia_less_silica_eV": -0.613, "slab_gap_eV": 3.985, "highest_filled_state_shares": {"O": 0.95, "Si": 0.0, "Hf": 0.05, "Ga": 0.0, "Eu": 0.0}, "lowest_empty_state_shares": {"O": 0.43, "Si": 0.05, "Hf": 0.1, "Ga": 0.36, "Eu": 0.07}, "threshold_shift_V": -1.216, "largest_force_left_eV_per_angstrom": 0.122, "dopants": {"Eu": {"effective_coordination_number": 6.17, "oxygen_bond_angstrom": 2.357, "share_of_its_oxygens_on_Si": 0.27, "share_of_its_oxygens_on_Hf": 0.82}, "Ga": {"effective_coordination_number": 4.17, "oxygen_bond_angstrom": 1.889, "share_of_its_oxygens_on_Si": 0.37, "share_of_its_oxygens_on_Hf": 0.53}}, "Si_O_Si_bridges": 44, "oxygens_on_one_Si": 8, "O_O_bonds": 0}, "structure_from_the_learned_potentials": {"cell_angstrom": [10.5, 10.5, 28.0], "elements": "O O Si O O Si O O O O Si Si O Si O O Si Si Si O Si O O O Si Si O O O O Si Si O O O O Si O O O O O Si O Si Si O Si O O O O Si O O O O O O O O Si O Si Si Si O O Si O O O O O Hf O O O O O O Hf Hf Hf Hf O Hf Hf O O O O O O O Hf O Hf O O O O O O Hf O Hf Hf O O Hf O Hf O O O O O Hf Hf Hf O O Hf O O O Hf O O O Hf Hf O O Hf O O O O Hf Hf O O O O O O Ga Ga Eu O Ga Ga Ga O O Ga O O Eu O O O", "tags": "10011100110111100111001010010100011010000001010000110001011001111111010121122121211112211111222221211221122211222122111111112222111221221211222211111111111111111111", "positions_angstrom": [[2.607, 3.224, 11.487], [4.109, 6.675, 7.14], [1.584, 4.051, 7.663], [9.193, 9.426, 11.976], [7.242, 5.579, 10.831], [1.326, 4.057, 10.978], [2.352, 7.379, 5.387], [8.678, 5.124, 7.28], [4.156, 1.808, 9.956], [8.701, 3.404, 9.333], [1.629, 8.667, 6.108], [0.898, 6.284, 13.374], [1.408, 9.523, 12.242], [1.733, 8.883, 9.302], [4.438, 8.898, 12.29], [1.655, 8.47, 7.734], [7.398, 9.168, 8.196], [5.831, 9.442, 13.142], [8.098, 10.238, 11.098], [4.674, 2.182, 15.532], [3.836, 0.393, 5.965], [2.869, 3.189, 7.195], [2.203, 7.177, 13.904], [0.127, 3.354, 7.499], [7.464, 4.763, 12.237], [7.943, 5.652, 5.916], [7.91, 9.407, 5.096], [0.33, 8.577, 10.093], [6.96, 10.434, 7.276], [2.816, 8.021, 10.181], [5.672, 6.67, 7.56], [6.789, 10.482, 5.655], [5.194, 10.15, 5.415], [2.231, 10.44, 9.37], [5.134, 7.029, 10.538], [5.534, 3.272, 6.322], [0.129, 8.733, 11.708], [0.074, 8.82, 5.62], [6.182, 8.06, 8.256], [6.534, 6.389, 6.229], [7.602, 4.289, 5.044], [2.514, 9.981, 5.713], [3.943, 3.288, 5.966], [4.704, 9.734, 9.79], [9.007, 8.393, 5.822], [4.315, 8.407, 10.658], [3.984, 0.674, 7.571], [2.973, 6.073, 6.134], [8.116, 2.613, 6.947], [3.692, 1.853, 5.211], [10.452, 3.189, 11.206], [1.57, 4.363, 9.358], [9.042, 3.619, 7.795], [3.614, 4.779, 5.312], [7.008, 1.477, 5.011], [4.845, 4.314, 10.61], [8.846, 6.849, 5.269], [4.924, 2.384, 12.451], [1.221, 5.289, 12.117], [8.65, 8.45, 7.42], [5.913, 5.393, 8.528], [3.779, 0.46, 9.168], [7.791, 9.542, 9.689], [8.94, 2.759, 10.784], [4.171, 2.929, 11.161], [5.764, 5.558, 10.154], [0.075, 5.88, 14.758], [8.769, 1.156, 10.772], [7.038, 2.917, 5.781], [6.771, 10.157, 12.017], [1.665, 5.462, 6.885], [5.445, 0.193, 14.126], [0.476, 5.946, 22.983], [1.178, 0.772, 17.031], [2.552, 4.149, 18.851], [8.116, 7.687, 20.974], [5.395, 0.692, 21.169], [6.332, 0.658, 17.4], [8.16, 2.435, 22.928], [10.384, 7.44, 12.722], [0.47, 2.446, 22.988], [5.356, 9.404, 17.848], [2.594, 7.649, 18.876], [8.788, 4.081, 14.945], [5.272, 5.932, 17.651], [0.468, 9.449, 22.989], [6.868, 4.187, 22.556], [7.947, 7.669, 18.822], [9.286, 9.351, 19.253], [3.994, 9.478, 19.374], [6.622, 8.183, 13.869], [6.436, 4.218, 17.26], [8.116, 4.184, 20.97], [8.16, 9.432, 22.934], [5.395, 4.192, 21.166], [1.618, 7.697, 22.56], [0.145, 0.694, 21.172], [2.585, 0.652, 18.807], [2.866, 7.703, 20.973], [9.265, 2.55, 19.269], [1.45, 9.4, 18.841], [8.116, 0.684, 20.976], [5.395, 7.695, 21.168], [1.454, 2.326, 19.073], [5.271, 2.558, 17.534], [0.143, 7.696, 21.173], [4.28, 2.442, 21.455], [6.866, 7.687, 22.558], [7.336, 2.894, 14.577], [10.234, 2.436, 15.327], [1.616, 0.697, 22.563], [8.165, 5.931, 22.929], [9.531, 2.441, 21.457], [6.741, 2.504, 19.061], [5.719, 2.44, 22.983], [2.911, 9.448, 22.933], [3.974, 4.249, 17.476], [4.005, 2.302, 19.186], [7.872, 4.234, 18.808], [10.394, 9.549, 17.476], [10.483, 2.473, 17.57], [3.822, 0.317, 17.201], [3.715, 9.005, 14.978], [7.791, 0.743, 18.89], [2.866, 4.195, 20.97], [2.916, 5.947, 22.924], [2.914, 2.45, 22.931], [9.533, 5.941, 21.456], [1.234, 4.051, 17.289], [9.107, 4.111, 17.08], [4.041, 6.002, 19.326], [9.529, 9.444, 21.46], [6.865, 0.687, 22.56], [6.509, 7.775, 17.326], [5.722, 5.94, 22.98], [4.283, 5.944, 21.451], [9.246, 5.956, 19.204], [0.145, 4.192, 21.172], [1.524, 5.957, 19.049], [1.62, 7.53, 16.855], [1.621, 4.194, 22.558], [4.279, 9.444, 21.458], [5.718, 9.44, 22.986], [2.866, 0.701, 20.976], [9.187, 0.697, 17.451], [2.252, 0.493, 14.337], [9.276, 7.819, 17.084], [6.746, 5.955, 19.086], [3.144, 7.389, 15.714], [6.141, 6.337, 14.466], [8.979, 7.754, 14.767], [10.222, 9.653, 15.313], [5.764, 2.182, 14.02], [0.606, 0.806, 15.128], [3.844, 0.48, 15.334], [6.138, 5.126, 13.105], [7.773, 5.983, 15.323], [2.561, 9.158, 13.549], [8.8, 5.006, 13.103], [4.032, 7.753, 17.459], [0.128, 5.921, 17.351], [4.673, 6.241, 15.544], [6.772, 9.433, 19.255], [7.709, 3.218, 11.73]]}, "structure_after_r2SCAN": {"cell_angstrom": [10.5, 10.5, 28.0], "elements": "O O Si O O Si O O O O Si Si O Si O O Si Si Si O Si O O O Si Si O O O O Si Si O O O O Si O O O O O Si O Si Si O Si O O O O Si O O O O O O O O Si O Si Si Si O O Si O O O O O Hf O O O O O O Hf Hf Hf Hf O Hf Hf O O O O O O O Hf O Hf O O O O O O Hf O Hf Hf O O Hf O Hf O O O O O Hf Hf Hf O O Hf O O O Hf O O O Hf Hf O O Hf O O O O Hf Hf O O O O O O Ga Ga Eu O Ga Ga Ga O O Ga O O Eu O O O", "tags": "10011100110111100111001010010100011010000001010000110001011001111111010121122121211112211111222221211221122211222122111111112222111221221211222211111111111111111111", "positions_angstrom": [[2.645, 3.125, 11.44], [4.109, 6.675, 7.14], [1.584, 4.051, 7.663], [9.171, 9.326, 11.989], [7.259, 5.553, 10.754], [1.394, 3.997, 10.931], [2.352, 7.379, 5.387], [8.678, 5.124, 7.28], [4.21, 1.803, 9.886], [8.742, 3.354, 9.322], [1.629, 8.667, 6.108], [1.021, 6.26, 13.228], [1.388, 9.565, 12.142], [1.731, 8.902, 9.286], [4.447, 8.947, 12.2], [1.655, 8.47, 7.734], [7.398, 9.168, 8.196], [5.858, 9.447, 13.044], [8.145, 10.207, 11.077], [4.804, 2.28, 15.313], [3.836, 0.393, 5.965], [2.869, 3.189, 7.195], [2.3, 7.199, 13.717], [0.127, 3.354, 7.499], [7.529, 4.7, 12.12], [7.943, 5.652, 5.916], [7.91, 9.407, 5.096], [0.303, 8.604, 10.021], [6.96, 10.434, 7.276], [2.81, 8.017, 10.151], [5.672, 6.67, 7.56], [6.789, 10.482, 5.655], [5.194, 10.15, 5.415], [2.241, 10.453, 9.373], [5.137, 7.015, 10.541], [5.534, 3.272, 6.322], [0.141, 8.722, 11.636], [0.074, 8.82, 5.62], [6.182, 8.06, 8.256], [6.534, 6.389, 6.229], [7.602, 4.289, 5.044], [2.514, 9.981, 5.713], [3.943, 3.288, 5.966], [4.717, 9.707, 9.719], [9.007, 8.393, 5.822], [4.321, 8.394, 10.601], [3.984, 0.674, 7.571], [2.973, 6.073, 6.134], [8.116, 2.613, 6.947], [3.692, 1.853, 5.211], [10.518, 3.142, 11.172], [1.618, 4.337, 9.329], [9.042, 3.619, 7.795], [3.614, 4.779, 5.312], [7.008, 1.477, 5.011], [4.83, 4.311, 10.591], [8.846, 6.849, 5.269], [5.019, 2.3, 12.337], [1.349, 5.267, 11.988], [8.65, 8.45, 7.42], [5.913, 5.393, 8.528], [3.793, 0.45, 9.152], [7.846, 9.527, 9.666], [9.017, 2.694, 10.756], [4.216, 2.89, 11.11], [5.758, 5.543, 10.144], [0.204, 5.785, 14.569], [8.905, 1.085, 10.784], [7.038, 2.917, 5.781], [6.784, 10.175, 11.918], [1.665, 5.462, 6.885], [5.598, 0.204, 14.046], [0.599, 5.968, 22.65], [1.327, 0.805, 16.74], [2.67, 4.171, 18.551], [8.24, 7.709, 20.641], [5.519, 0.714, 20.836], [6.476, 0.682, 17.101], [8.284, 2.457, 22.595], [10.479, 7.381, 12.568], [0.594, 2.468, 22.655], [5.488, 9.437, 17.543], [2.717, 7.698, 18.59], [8.986, 4.074, 14.722], [5.388, 5.944, 17.386], [0.592, 9.471, 22.656], [6.992, 4.208, 22.222], [8.059, 7.708, 18.504], [9.418, 9.387, 18.939], [4.129, 9.5, 19.061], [6.653, 8.151, 13.677], [6.556, 4.245, 16.988], [8.24, 4.206, 20.637], [8.284, 9.454, 22.601], [5.519, 4.214, 20.832], [1.742, 7.719, 22.227], [0.269, 0.716, 20.839], [2.711, 0.684, 18.527], [2.989, 7.725, 20.64], [9.394, 2.565, 18.963], [1.583, 9.448, 18.568], [8.239, 0.706, 20.643], [5.519, 7.717, 20.834], [1.578, 2.346, 18.786], [5.405, 2.586, 17.289], [0.267, 7.718, 20.84], [4.404, 2.464, 21.122], [6.99, 7.709, 22.226], [7.56, 2.845, 14.391], [10.404, 2.492, 15.039], [1.74, 0.718, 22.23], [8.289, 5.953, 22.596], [9.655, 2.463, 21.124], [6.887, 2.518, 18.758], [5.843, 2.462, 22.65], [3.035, 9.47, 22.6], [4.112, 4.267, 17.217], [4.13, 2.327, 18.904], [7.991, 4.258, 18.51], [10.559, 9.564, 17.184], [10.626, 2.485, 17.298], [3.966, 0.383, 16.952], [3.816, 9.062, 14.787], [7.938, 0.757, 18.565], [2.99, 4.217, 20.636], [3.04, 5.969, 22.591], [3.037, 2.472, 22.598], [9.657, 5.963, 21.124], [1.371, 4.048, 17.0], [9.229, 4.09, 16.811], [4.17, 6.038, 19.028], [9.653, 9.466, 21.127], [6.988, 0.709, 22.227], [6.624, 7.81, 17.003], [5.846, 5.962, 22.646], [4.407, 5.965, 21.118], [9.358, 5.984, 18.899], [0.269, 4.213, 20.838], [1.681, 5.991, 18.727], [1.703, 7.677, 16.598], [1.744, 4.216, 22.225], [4.402, 9.466, 21.125], [5.842, 9.462, 22.653], [2.99, 0.723, 20.643], [9.345, 0.719, 17.142], [2.414, 0.585, 14.058], [9.363, 7.908, 16.79], [6.88, 5.996, 18.768], [3.261, 7.43, 15.485], [6.253, 6.287, 14.302], [8.99, 7.864, 14.486], [10.403, 9.69, 15.026], [5.953, 2.222, 13.865], [0.754, 0.857, 14.849], [3.962, 0.576, 15.108], [6.209, 4.992, 13.017], [7.914, 5.978, 15.103], [2.631, 9.228, 13.384], [8.904, 4.995, 12.885], [4.154, 7.774, 17.192], [0.239, 5.96, 17.039], [4.75, 6.232, 15.315], [6.905, 9.453, 18.928], [7.742, 3.146, 11.64]]}, "run_times": ["melt and quench of 2 cells with the learned potential PET-MAD, 64 runs (164 atoms): 3,142 to 5,667 s each on 4 vCPUs (AMD EPYC).", "r²SCAN relaxation in VASP, 128 runs (164 atoms): 1,102 to 7,473 s each on 16 vCPUs (AMD EPYC, Intel Xeon).", "HSE06 single point in VASP, 4 runs (164 atoms): 1,458 to 1,995 s each on 16 vCPUs (AMD EPYC, Intel Xeon)."]}